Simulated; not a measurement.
{"formula": "Co5NiGa6", "space_group": "Cmmm", "property": "orbital make-up of the electronic states", "method": {"name": "r²SCAN, with Löwdin's projections of the states", "program": "our DFT code", "known_error": "In our tests on 61 crystals, our DFT code and VASP agreed within 0.05 eV on a centre and 1 point on a share nine times in ten, but another choice of orbitals often changes a share by 10 to 60% of itself, and typically moves a centre by 0.1 eV, or by 0.3 for an early metal's d and 0.7 for a metal's p."}, "notes": ["Our DFT code projects the states on free atoms' orbitals, made orthogonal by Löwdin's method, and our own script averages over energy, so counts and shares are approximate.", "A shell's centre is the mean energy of the middle 80% of its filled states, over all its element's atoms, and its marks are the means around their 10% and 90% points. Its count includes its share of the bonds, so a formally empty shell has one too.", "Energies are from the Fermi level, and states are counted down to −12 eV, or −17 for Ga 4s and Ga 4p. A shell may have gaps between its marks, so its centre is a mean and needn't be a level. Weight in a distant band can pull a mark far out, and the centre too.", "Densities of states are of both spins, and are converged to about 5%, except beside narrow peaks and in dips. Those at the Fermi level are averaged over about 0.1 eV, so beside a steep edge they take in its tail.", "The rest of the states lies in shells that aren't named, such as most elements' outer s, or in no orbital, as between the atoms. Most metals' empty p shells aren't projected on, so their neighbours' counts and shares take in part of that weight.", "The remaining notes are on the crystal's structure and ground state.", "r²SCAN puts the magnetic metals Cr, Fe and Co too low in energy beside many of their compounds, so one that has been made can seem unstable, most of all where that element is among its competing phases.", "r²SCAN can give a metal moments that are too large, or that the real one lacks, and can choose the wrong order."], "values": {"filled_shells": {"Co 3d": {"electrons_per_atom": 8.0, "centre_eV": -1.99, "lower_mark_eV": -4.1, "upper_mark_eV": -0.8}, "Ni 3d": {"electrons_per_atom": 8.9, "centre_eV": -2.38, "lower_mark_eV": -4.1, "upper_mark_eV": -1.3}, "Ga 4s": {"electrons_per_atom": 1.0, "centre_eV": -7.9, "lower_mark_eV": -11.0, "upper_mark_eV": -4.5}, "Ga 4p": {"electrons_per_atom": 2.4, "centre_eV": -4.74, "lower_mark_eV": -9.4, "upper_mark_eV": -1.5}}, "states_at_the_fermi_level_per_eV_per_atom": 0.24, "mean_states_per_eV_per_atom_in_ranges_from_the_fermi_level": {"−1.5 to 0 eV": 0.99, "−0.3 to 0 eV": 0.28, "0 to 0.3 eV": 0.27, "0 to 1.5 eV": 0.45}, "shares_at_the_fermi_level_percent": {"Co 3d": 58, "Ga 4p": 23, "Ni 3d": 8, "Ga 4s": 3, "the rest": 8}, "states_at_the_fermi_level_per_eV_per_atom_of_its_element": {"Co 3d": 0.34, "Ni 3d": 0.22, "Ga 4s": 0.015, "Ga 4p": 0.11}}, "structure": {"cell": {"a": 4.085, "b": 12.262, "c": 5.638}, "sites": [["Co", "2a", 0, 0, 0], ["Co", "4i", 0, 0.3338, 0], ["Co", "4j", 0, 0.3359, 0.5], ["Ni", "2d", 0, 0, 0.5], ["Ga", "4l", 0, 0.5, 0.246], ["Ga", "8n", 0, 0.168, 0.2479]], "relaxed_in": "r²SCAN", "starting_structure": "a calculated one from the Alexandria database"}, "ground_state": {"method": "r²SCAN", "program": "our DFT code", "energy_above_hull_meV_per_atom": 9, "magnetic_order": "ferrimagnetic"}, "notes_on_the_results": {"notes": ["Within 1.5 eV of the Fermi level the density of states, per eV and atom and averaged over about 0.1 eV, is highest (1.85) at −1.20 eV. It stays above half of that from −2.43 to −0.78 eV, which reaches beyond those 1.5 eV. Within 1.5 eV of the Fermi level it is lowest (0.24) at the Fermi level."]}, "run_times": {"this_property": ["Our DFT code, r²SCAN single point with density of states (12 atoms, 567 k-points, 3,468-point k-mesh for the density of states, spin-polarised): 2.3 min on 16 vCPUs (AMD EPYC)."]}}